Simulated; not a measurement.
{"formula": "EuCN2", "space_group": "Pnma", "property": "band gap", "method": {"name": "HSE06, without phonons or spin–orbit coupling", "program": "our DFT code", "known_error": "In our tests on three rock-salt chalcogenides of divalent europium, HSE06's gap was 1 to 1.5 eV narrower than the measured one, and we have no test on its other compounds."}, "notes": ["The least direct gap is taken within one spin.", "With divalent europium this gap depends on the code: VASP's is usually about 0.3 eV narrower than our DFT code's.", "HSE06 with spin–orbit coupling isn't set up here for magnets.", "Coordinates of k are in the reciprocal axes of the conventional cell.", "The remaining notes are on the crystal's structure and ground state.", "r²SCAN can make the volume of a compound of divalent Eu 5% too small.", "r²SCAN puts europium's filled 4f states too high, so the real gap may be much wider than r²SCAN's.", "r²SCAN can choose the wrong magnetic order, or give one to a crystal that really has none."], "values": {"band_gap_eV": 2.33, "gap_type": "indirect", "valence_top_at": "zone-boundary point k = (0, 0, 0.5)", "conduction_bottom_at": "Γ", "least_direct_gap_eV": 2.5, "least_direct_gap_at": "Γ", "band_gap_with_spin_orbit_eV": null}, "structure": {"cell": {"a": 12.236, "b": 3.892, "c": 5.397}, "sites": [["Eu", "4c", 0.1319, 0.25, 0.1108], ["C", "4c", 0.3783, 0.25, 0.1125], ["N", "4c", 0.3291, 0.25, 0.9128], ["N", "4c", 0.4245, 0.25, 0.3151]], "relaxed_in": "r²SCAN", "starting_structure": "a calculated one from the Materials Project"}, "ground_state": {"method": "r²SCAN", "program": "our DFT code", "energy_above_hull_meV_per_atom": 0, "band_gap_eV": 0.52, "magnetic_order": "ferromagnetic"}, "notes_on_the_results": {"notes": ["Both edges belong to the majority spin."]}, "run_times": {"this_property": ["Our DFT code, HSE06 single point with band energies (16 atoms, 24 k-points, bands at 4 k-points, spin-polarised): 35 s on 16 vCPUs (AMD EPYC)."]}}